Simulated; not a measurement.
{"formula": "LiCaAlN2", "space_group": "P2_1/c", "property": "lattice thermal conductivity", "of": {"temperature_K": 300}, "method": {"name": "the phonons' Boltzmann equation with three-phonon, four-phonon and isotope scattering, and wave-like tunnelling between branches, on forces from r²SCAN", "program": "The DFT code, phono3py 4.13 and FourPhonon 1.3, with our own scripts for the force constants", "known_error": "In our test of r²SCAN near 300 K on 44 crystals that are bonded in three dimensions, it lay typically 13% above single crystals' measured values and 50% above polycrystals', and one in ten was off by a factor of 2."}, "notes": ["The crystal is taken as perfectly ordered, and any mixing of its elements on one kind of site, as in a solid solution, would usually lower the conductivity, and greatly if their masses differ widely.", "The conductivity is a mean over directions, for the perfect lattice as it is at 0 K, whether or not that survives to this temperature.", "The force constants were fitted to the forces in 70 randomly displaced supercells, with Born charges found by perturbation theory with r²SCAN.", "The strongest bonds set the cubic forces' share, which says little of a loosely held atom.", "The carriers' medians are weighted by the heat that each mode carries, and that of the free path needn't be the product of the other two. These medians follow whichever modes still carry the heat, so more scattering can raise them.", "Branches are counted from the lowest at each wavevector.", "The phonons' mesh has 343 wavevectors, and a listed mode's share of the heat is that of all its equivalent wavevectors together. The modes nearest Γ also stand for the longer waves that the mesh misses, so their shares, and those of the lowest frequencies, depend on the mesh.", "Tunnelling between branches is in the conductivity, and is left out of the shares of the heat and of the medians.", "Wavevectors q are in the reciprocal axes of the conventional cell.", "The remaining notes are on the crystal's structure and ground state.", "The gap in r²SCAN is typically 20 to 30% too narrow, by our tests."], "structure": {"cell": {"a": 5.751, "b": 6.845, "c": 5.783, "beta": 90.19}, "sites": [["Li", "4e", 0.132, 0.099, 0.0913], ["Ca", "4e", 0.4723, 0.1284, 0.759], ["Al", "4e", 0.1205, 0.6397, 0.0736], ["N", "4e", 0.2116, 0.1067, 0.4344], ["N", "4e", 0.2314, 0.647, 0.3928]], "relaxed_in": "r²SCAN", "starting_structure": "a calculated one from the Materials Project"}, "values": {"conductivity_W_per_m_K": 9.9, "conductivity_by_axis_W_per_m_K": {"a": 9.2, "b": 9.9, "c": 10}, "principal_conductivities_W_per_m_K": [8.9, 9.9, 11], "isotopically_pure_conductivity_W_per_m_K": 10, "conductivity_in_100_nm_grains_W_per_m_K": 6.2, "conductivity_by_axis_within_one_100_nm_grain_W_per_m_K": {"a": 5.9, "b": 6.1, "c": 6.5}, "frequency_below_which_heat_is_carried_in_100_nm_grains_cm-1": {"50%": 122, "90%": 272}, "percent_of_heat_by_the_lowest_three_branches_in_100_nm_grains": 62, "lattice_thermal_diffusivity_mm2_per_s": 3.8, "isochoric_heat_capacity_MJ_per_m3_K": 2.59, "heat_carriers": {"median_free_path_nm": 53, "median_speed_km_per_s": 5.4, "median_lifetime_ps": 9.3, "percent_of_heat_capacity_that_carries_half_the_heat": 0.59}, "frequency_below_which_heat_is_carried_cm-1": {"50%": 99, "90%": 231}, "percent_of_heat_by_frequency_cm-1": {"0 to 50": 13, "50 to 100": 39, "100 to 150": 23, "150 to 200": 10, "200 to 250": 6, "250 to 300": 3, "300 to 350": 2, "over 350": 3}, "percent_of_heat_by_branch": {"1": 19, "2": 34, "3": 21, "4": 2, "5": 3, "6": 3, "7 to 60": 17}, "modes_that_carry_the_most_heat": [{"branch": 2, "at": "q = (0, 1/7, 0)", "equivalent_wavevectors": 2, "frequency_cm-1": 46, "speed_km_per_s": 6.5, "lifetime_ps": 74, "percent_of_heat": 5.4}, {"branch": 3, "at": "q = (0, 0, 1/7)", "equivalent_wavevectors": 2, "frequency_cm-1": 73, "speed_km_per_s": 8.7, "lifetime_ps": 22, "percent_of_heat": 3.6}, {"branch": 3, "at": "q = (1/7, 0, 0)", "equivalent_wavevectors": 2, "frequency_cm-1": 75, "speed_km_per_s": 8.9, "lifetime_ps": 19, "percent_of_heat": 3.3}, {"branch": 3, "at": "q = (1/7, 1/7, 0)", "equivalent_wavevectors": 4, "frequency_cm-1": 99, "speed_km_per_s": 8.8, "lifetime_ps": 11, "percent_of_heat": 2.9}, {"branch": 3, "at": "q = (0, 1/7, 1/7)", "equivalent_wavevectors": 4, "frequency_cm-1": 96, "speed_km_per_s": 8.6, "lifetime_ps": 11, "percent_of_heat": 2.9}, {"branch": 2, "at": "q = (0, 1/7, 1/7)", "equivalent_wavevectors": 4, "frequency_cm-1": 65, "speed_km_per_s": 6.0, "lifetime_ps": 22, "percent_of_heat": 2.7}, {"branch": 2, "at": "q = (0, 0, 1/7)", "equivalent_wavevectors": 2, "frequency_cm-1": 47, "speed_km_per_s": 5.8, "lifetime_ps": 34, "percent_of_heat": 2.5}, {"branch": 3, "at": "q = (0, 1/7, 0)", "equivalent_wavevectors": 2, "frequency_cm-1": 60, "speed_km_per_s": 8.5, "lifetime_ps": 17, "percent_of_heat": 2.1}], "heat_capacity_weighted_anharmonic_linewidth_percent_of_frequency": 1.3, "cubic_forces_at_classical_thermal_displacements_percent_of_harmonic": 14, "four_phonon_percent_of_heat_carrying_phonons_scattering": 7, "tunnelling_percent_of_conductivity": 5}, "ground_state": {"method": "r²SCAN", "program": "dft", "energy_above_hull_meV_per_atom": 0, "magnetic_order": "none"}, "notes_on_the_results": {"notes": ["The direction of the lowest principal value lies 24° from a.", "The conductivity would be 8% higher without four-phonon scattering, and unchanged in the relaxation-time approximation.", "Our own correction for the longest sound waves, which phono3py's mesh samples poorly, gives 17% of the conductivity.", "The grains' walls are taken to scatter every phonon. The conductivity in grains includes 0.47 W/(m K) of tunnelling, which was calculated again with the walls' scattering added to the modes' widths. The values by axis within one grain include tunnelling.", "Tunnelling isn't calculated again for the mean values without four-phonon scattering and with one isotope of each element, but is held at 0.47 W/(m K).", "By the fitted force constants, the lowest optical mode at Γ is 135 cm⁻¹, with 83% of its kinetic energy on Ca; and the lowest mode of the waves that double the cell, at q = (0, 1/2, 0), is 111 cm⁻¹, with 57% of its kinetic energy on Ca, 21% on Al and 16% on N. A mode can be low because its atoms are heavy, so these shares needn't show which atom is held most loosely.", "A separate calculation of its harmonic spectrum, by frozen waves, found no imaginary mode at its own wavevectors."]}, "run_times": {"this_property": ["Drawing of randomly displaced supercells: 1 s on 4 vCPUs (AMD EPYC).", "r²SCAN single point, 66 runs: from 7 s (60 atoms, 2×2×2 k-mesh) to 17 s (100 atoms, 4 k-points) on 16 vCPUs, summing to 11 min.", "r²SCAN single point, 8 runs (60 atoms, 6 k-points): 13 to 19 s each on 4 vCPUs (AMD EPYC), summing to 2.1 min.", "r²SCAN DFPT permittivity and Born charges with their ground state (20 atoms, 36 k-points, further k-points of its own for the field's response): 16 s on 16 vCPUs (AMD EPYC).", "phono3py and FourPhonon, phonon Boltzmann transport with three-phonon scattering and randomly sampled four-phonon processes, after a fit of force constants to given forces (20 atoms, 343 three-phonon q-points): 6.4 min on 16 vCPUs (AMD EPYC).", "Together these used 4.9 vCPU-hours."]}}